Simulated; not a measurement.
{"series": "RuO(cymene)* → Ru(cymene)* + O* (cymene is p-cymene, C10H14), on the clean faces of conductors", "what_changes": "the face", "about": "These values are gathered from the members' own records, and the series may have further members that aren't given here. A pair of members is compared in the methods that have both. The methods disagree on it if two put it in opposite orders, each by more than any stated margin, and it's otherwise too close to tell if one is within that margin. Signs are counted likewise. A percentage is null where the mean size is within the margin. Agreement between methods doesn't show that they're right.", "quantities": [{"quantity": "the reaction's energy, in eV", "methods_and_checks": ["Plane-wave PAW DFT. rev-vdW-DF2 made the structures and vibrations, from starts that learned potentials proposed, and r²SCAN+rVV10, optB88-vdW and RPBE are single points on those structures. optB88-vdW is close kin to rev-vdW-DF2, so their agreement shows little, and RPBE has no dispersion, so it binds large fragments too weakly. A star marks what is adsorbed. Each fragment is alone in its cell on a clean face, where a film that grows is crowded and rough. Energies are electronic, with no zero-point energy unless they say so. Against 9 binding energies of H, O and small molecules on Ru, Rh and Ir, derived from measurements, the mean absolute error was 0.33 eV (29% of the mean size) in rev-vdW-DF2, 0.49 (43%) in r²SCAN+rVV10, 0.33 (29%) in optB88-vdW and 0.29 (25%) in RPBE. In rev-vdW-DF2, all of them were too strong. RPBE's error is mostly that of NH₃ and two alkanes, which it binds too weakly or not at all. In rev-vdW-DF2, 7 differences between them of over 0.2 eV (0.61 on average) were 25% off, and 100% had the right sign. So rev-vdW-DF2 missed our pass mark (0.2 eV and 25%, with differences under 50% off and 85% right in sign). Trends between faces are barely tested. No measured case had a halogen, a precursor or a large ligand, or was on Mo or a compound. In all 26 whole reactions that were checked against tabulated enthalpies (of metal halides, carbonyls and RuO₄), all four methods put the way from the gaseous precursor to the film too far uphill, by a mean 1.6 to 1.9 eV a molecule (47% to 57% of the mean size). Their spread doesn't show this error, and how it's shared among the steps is unknown."], "members": [{"member": "Ru(0001)", "rev-vdW-DF2": -0.55, "r²SCAN+rVV10": -0.58, "optB88-vdW": -0.56, "RPBE": -0.52}, {"member": "Ru(10-11)", "note": "RuO(cymene)* has a ring that lies on the slab, and holds its Ru by only one carbon, so it's well on the way to splitting.", "rev-vdW-DF2": -0.36, "r²SCAN+rVV10": -0.25, "optB88-vdW": -0.51, "RPBE": -1.11}, {"member": "Ru(10-15)", "note": "Ru(cymene)* has a ring that lies on the slab, and holds its Ru by only one carbon, so it's well on the way to splitting.", "rev-vdW-DF2": -0.61, "r²SCAN+rVV10": -0.74, "optB88-vdW": -0.64, "RPBE": -0.58}], "agreement": {"margin": 0.05, "all methods but RPBE": {"on_each_member's_sign": {"agree": 3, "disagree": 0}, "on_each_pair's_order": {"agree": 2, "disagree": 0, "too_close_to_tell": 1}}, "all methods": {"on_each_member's_sign": {"agree": 3, "disagree": 0}, "on_each_pair's_order": {"agree": 1, "disagree": 2}}, "r²SCAN+rVV10 against rev-vdW-DF2": {"on_each_member's_sign": {"agree": 3, "disagree": 0}, "on_each_pair's_order": {"agree": 3, "disagree": 0}, "mean_difference": -0.0167, "mean_absolute_difference_as_percent_of_the_mean_size": 17.8, "mean_absolute_difference_in_changes_between_members_as_percent_of_their_mean_size": 96.0}, "optB88-vdW against rev-vdW-DF2": {"on_each_member's_sign": {"agree": 3, "disagree": 0}, "on_each_pair's_order": {"agree": 2, "disagree": 0, "too_close_to_tell": 1}, "mean_difference": -0.0633, "mean_absolute_difference_as_percent_of_the_mean_size": 12.5, "mean_absolute_difference_in_changes_between_members_as_percent_of_their_mean_size": 56.0}, "RPBE against rev-vdW-DF2": {"on_each_member's_sign": {"agree": 3, "disagree": 0}, "on_each_pair's_order": {"agree": 1, "disagree": 2}, "mean_difference": -0.23, "mean_absolute_difference_as_percent_of_the_mean_size": 53.3, "mean_absolute_difference_in_changes_between_members_as_percent_of_their_mean_size": 312.0}}}, {"quantity": "the barrier, as the rise from the reactants to the highest of them, the top and the products, in eV", "methods_and_checks": ["Plane-wave PAW DFT. rev-vdW-DF2 made the structures and vibrations, from starts that learned potentials proposed, and r²SCAN+rVV10, optB88-vdW and RPBE are single points on those structures. optB88-vdW is close kin to rev-vdW-DF2, so their agreement shows little, and RPBE has no dispersion, so it binds large fragments too weakly. A star marks what is adsorbed. Each fragment is alone in its cell on a clean face, where a film that grows is crowded and rough. Energies are electronic, with no zero-point energy unless they say so. Against 15 barriers of small molecules on Ru, Rh, Ir and NiAl, derived from measurements (three are those of functionals that match molecular beams, one of them RPBE), the mean absolute error was 0.41 eV (46% of the mean size) in rev-vdW-DF2, 0.50 (55%) in r²SCAN+rVV10, 0.35 (39%) in optB88-vdW and 0.16 (18%) in RPBE. On average rev-vdW-DF2 put the 7 from the gas 0.56 eV (77%) too low, the 5 splittings on the surface 0.29 eV (31%) too low and the 3 recombinations 0.28 eV (22%) too high. In rev-vdW-DF2, 29 differences between them of over 0.2 eV (0.87 on average) were 58% off, and 86% had the right sign. So rev-vdW-DF2 missed our pass mark (0.2 eV and 25%, with differences under 50% off and 85% right in sign). RPBE met it. Trends between faces are barely tested. No measured case had a halogen, a precursor or a large ligand, or was on Mo or a silicide. In all 26 whole reactions that were checked against tabulated enthalpies (of metal halides, carbonyls and RuO₄), all four methods put the way from the gaseous precursor to the film too far uphill, by a mean 1.6 to 1.9 eV a molecule (47% to 57% of the mean size). Their spread doesn't show this error, and how it's shared among the steps is unknown."], "members": [{"member": "Ru(0001)", "rev-vdW-DF2": 0.15, "r²SCAN+rVV10": 0.18, "optB88-vdW": 0.14, "RPBE": 0.14}, {"member": "Ru(10-11)", "note": "RuO(cymene)* has a ring that lies on the slab, and holds its Ru by only one carbon, so it's well on the way to splitting.", "rev-vdW-DF2": 0.38, "r²SCAN+rVV10": 0.43, "optB88-vdW": 0.37, "RPBE": 0.35}, {"member": "Ru(10-15)", "note": "Ru(cymene)* has a ring that lies on the slab, and holds its Ru by only one carbon, so it's well on the way to splitting. ", "r²SCAN+rVV10": 0.54, "optB88-vdW": 0.43, "RPBE": 0.45}]}]}